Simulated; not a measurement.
{"formula": "K3LuCl6", "space_group": "R-3", "property": "electric field gradients and quadrupole couplings", "method": {"name": "r²SCAN+rVV10", "program": "dft", "known_error": "In our tests on 74 crystals, 83 quadrupole couplings of various elements lay typically 10% from the measured ones, and within 25% four times in five, though small ones can be far off."}, "notes": ["The gradients are for atoms at rest. Vzz is the tensor's principal value of largest size. A coupling is the size of eQVzz/h, for the isotope's tabulated quadrupole moment Q (Stone, IAEA, INDC(NDS)-0833, 2021). A site's number counts its element's sites in the structure's order.", "Spin–orbit coupling is left out, which can move the gradients at and beside Lu. In our tests it moved some heavy elements' by next to nothing, and Bi's in Bi₂Se₃ by over half.", "The remaining notes are on the crystal's structure and ground state.", "The gap of a halide in r²SCAN+rVV10 is typically 25 to 35% too narrow, by our tests."], "structure": {"cell": {"a": 7.732, "c": 17.858}, "sites": [["K", "3a", 0, 0, 0], ["K", "6c", 0, 0, 0.2733], ["Lu", "3b", 0, 0, 0.5], ["Cl", "18f", 0.0402, 0.2892, 0.584]], "relaxed_in": "r²SCAN+rVV10", "starting_structure": "a calculated one from the Alexandria database"}, "values": {"sites": {"K1": {"Vzz_1e21_V_per_m2": 1.11, "asymmetry": 0.0, "isotope": "39K", "quadrupole_coupling_size_MHz": 1.62, "highest_NQR_line_MHz": 0.808}, "K2": {"Vzz_1e21_V_per_m2": 1.24, "asymmetry": 0.0, "isotope": "39K", "quadrupole_coupling_size_MHz": 1.81, "highest_NQR_line_MHz": 0.906}, "Lu": {"Vzz_1e21_V_per_m2": -0.23, "asymmetry": 0.0, "isotope": "175Lu", "quadrupole_coupling_size_MHz": 19.0, "highest_NQR_line_MHz": 4.07}, "Cl": {"Vzz_1e21_V_per_m2": 3.84, "asymmetry": 0.17, "Vzz_axis": "towards a neighbouring Lu", "isotope": "35Cl", "quadrupole_coupling_size_MHz": 7.59, "highest_NQR_line_MHz": 3.81}}}, "ground_state": {"method": "r²SCAN+rVV10", "program": "dft", "energy_above_hull_meV_per_atom": 25, "magnetic_order": "none"}, "notes_on_the_results": {"notes": ["By Löwdin's projections, Cl's p orbital along the axis of Vzz holds 1.82 electrons, and the two across it 1.90 each on average. These counts move charge from anions to cations, so they compare only between sites with like neighbours, and to about 0.03 electron. In our tests an imbalance of under 0.2 electron followed the gradient poorly.", "The remaining notes are on the crystal's structure and ground state.", "The crystal lies 25 meV per atom above another structure of this formula, one built by analogy with a form of K₃TmCl₆, in space group P2_1/c."]}, "run_times": {"this_property": ["r²SCAN+rVV10 single point with electric field gradients (10 atoms, 5×5×5 k-mesh): 29 s on 4 vCPUs (Intel Xeon).", "r²SCAN+rVV10 single point (10 atoms, 5×5×5 k-mesh): 21 s on 4 vCPUs (Intel Xeon).", "Together these used 3.3 vCPU-minutes."]}}